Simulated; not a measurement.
{"fragment": "SiH2I", "formula": "SiH2I", "covered_by": "Si*, 18 in the cell, or 11.8 a nm²", "face": "TaSi₂(10-12)", "about": "Part of a network of reactions for the thermal atomic layer deposition of TaSi2 on itself. The slab was cut from the crystal at rev-vdW-DF2's lattice (a = 4.800, c = 6.586 Å), and is 7.6 Å thick, with its lowest 52% of atoms held and Si outermost. In rev-vdW-DF2 it had the lowest surface energy of 24 endings of 6 low-index faces that aren't polar, each in its smallest cell, at chemical potentials midway between those of the film's equilibria with its two neighbouring solids. In rev-vdW-DF2's tests of this slab with Cl, CO and an adatom, a finer k-mesh than the energies' moved an energy of adsorption by up to 0.009 eV (0.6%), a wider cell (where the site was the same) by 0.01 eV (0.7%), and more held layers by 0.06 eV (3.8%), where the percentages are of those energies' mean size.", "method": "Plane-wave PAW DFT in our DFT code. rev-vdW-DF2 made the structures and vibrations, from starts that learned potentials proposed, and r²SCAN+rVV10, optB88-vdW and RPBE are single points on those structures. optB88-vdW is close kin to rev-vdW-DF2, so their agreement shows little. RPBE has no dispersion, so it binds large fragments too weakly, to the slab and to each other. A star marks what is adsorbed. Energies are electronic, with no zero-point energy unless they say so. PET-MAD ran with D3 dispersion. The slab is Ta27Si60, with its lowest 45 atoms held, in a cell of 1.53 nm² by 27.5 Å, with a dipole correction. Its k-mesh is 2×2 shifted for structures and 3×3 shifted for energies, which are extrapolated from a Gaussian smearing of 0.2 eV. Each energy had a search for lower electronic states. rev-vdW-DF2's also tested for a magnet, and the other methods have spin only where it found one. In a bond or a structure the slab's atoms are marked (s) and the layer's (l), and z is from the slab's highest atom under the layer alone. Atoms count as bonded within 1.22 times the sum of their covalent radii plus 0.1 Å, and hollows of different stacking aren't told apart. Wavenumbers are with the slab held still, so by the reduced mass the stretch of a bond to one of its atoms is too low, by up to about half where that atom is much the lighter. The layer is held still too, so the stretch of a heavy atom's bond to one of its light atoms can be several times too low. The layer serves as the surface. Its atoms stay near their places in the lowest arrangement found in which all touch the slab, and none of the slab's moves by over about 1.8 Å. Each energy is taken against that layer alone. Whatever the equation names is added to the whole layer. Whether such a layer would form, or last at a process's temperature, isn't tested here.", "the_layer_alone_in_rev-vdW-DF2": {"copies_by_their_bonds": {"Si to 1 Si and 1 Ta": 5, "Si to 3 Si and 1 Ta": 4, "Si to 2 Si and 2 Ta": 4, "Si to 1 Si": 2, "Si to 4 Si and 2 Ta": 1, "Si to 1 Si and 2 Ta": 1, "no bond to the slab": 1}, "contacts_of_bonding_length_between_copies": {"Si–Si": 20}, "it_rebuilds_the_face": "It moves atoms of the slab by up to about 1.6 Å."}, "known_errors": ["Against 9 binding energies of H, O and small molecules on Ru, Rh and Ir, derived from measurements, the mean absolute error was 0.33 eV (29% of the mean size) in rev-vdW-DF2, 0.49 (43%) in r²SCAN+rVV10, 0.33 (29%) in optB88-vdW and 0.29 (25%) in RPBE. In rev-vdW-DF2, all of them were too strong. RPBE's error is mostly that of NH₃ and two alkanes, which it binds too weakly or not at all. In rev-vdW-DF2, 7 differences between them of over 0.2 eV (0.61 on average) were 25% off, and 100% had the right sign. So rev-vdW-DF2 missed our pass mark (0.2 eV and 25%, with differences under 50% off and 85% right in sign). Trends between faces are barely tested. No measured case had a halogen, a precursor or a large ligand, or was on Mo or a compound.", "That check is of clean faces. Among spectators only two values were checked, water's binding among O on Ru and CO's barrier to burning among O on Rh (with 0.44 of a layer, against the measured 0.5), and the mean absolute error was 0.18 eV (20% of the mean size) in rev-vdW-DF2, 0.33 (37%) in r²SCAN+rVV10, 0.18 (21%) in optB88-vdW and 0.27 (30%) in RPBE. These are too few for a pass.", "A lower arrangement may exist. A fragment that is no step's reactant has seldom had such a start.", "Of 161 random states and tops on covered faces, a search twice as long from another seed found one lower by over 0.1 eV for 29 (18%), by 1.12 eV at most, and only a higher one for 25. It found one for 1 of the 2 that had none.", "In 14 random cases with no spin in the narrower cells, VASP's r²SCAN+rVV10 gave the saddles' heights over their two ends within 0.008 eV of this program's on average (1.0% of their mean size), and 0.04 eV at worst."], "search": "The learned potential PET-MAD relaxed 40 starts, and then 16 changes to the lowest. Another learned potential relaxed the lowest again, with more starts. DFT relaxed 5 of the proposed structures.", "reaction": "SiH4(g) + HI(g) → SiH2I* + 1.5 H2(g)", "its_energy_eV": {"covered": {"rev-vdW-DF2": -1.71, "r²SCAN+rVV10": -1.89, "optB88-vdW": -1.77, "RPBE": -1.01, "range": "0.88 eV, 55% of their mean size (0.18 eV without RPBE)", "signs": "agree"}, "clean": {"rev-vdW-DF2": -1.77, "r²SCAN+rVV10": -1.87, "optB88-vdW": -1.74, "RPBE": -0.98}}, "rise_from_the_clean_face_eV": {"rev-vdW-DF2": 0.06, "r²SCAN+rVV10": -0.03, "optB88-vdW": -0.03, "RPBE": -0.04, "range": "0.10 eV, of values near zero (0.09 eV without RPBE)", "signs": "differ, but only by RPBE's"}, "in_rev-vdW-DF2": {"bonded": "Si to 1 Si", "bonded_on_the_clean_face": "Si to 1 Si and 1 Ta; H to 1 Ta", "bonds_to_the_slab_Å": {"Si1–Si(l)": [2.34]}, "own_bonds_Å": {"Si1–H2": 1.49, "Si1–H3": 1.49, "Si1–I4": 2.5}, "bader_charge_e": 0.01, "bader_charges_e": {"Si1": 1.76, "H2": -0.62, "H3": -0.63, "I4": -0.49}, "work_function_eV": {"the_layer_alone": 4.92, "with_it": 4.7}, "wavenumbers_cm-1": "17 27 59 70 279 331 416 604 691 884 2144 2164", "structure_Å": "Si1 0.00 0.00 3.37; H2 1.18 0.91 3.43; H3 -0.04 -0.87 4.58; I4 -2.04 1.44 3.45; Si(l) -0.12 -1.21 1.37"}, "run_times": ["a search for a fragment's layers with the learned potential PET-MAD (120 atoms): 3,167 s on 16 vCPUs (AMD EPYC).", "anneals by molecular dynamics, and relaxations with a learned potential, and not DFT (105 atoms): 94 s on one shared H100.", "relaxations with a learned potential, and not DFT, 2 runs (105 to 109 atoms): 2 to 13 s each on one shared H100.", "rev-vdW-DF2 relaxation of a slab in our DFT code, 10 runs (105 to 109 atoms): 73 to 1,283 s each on 16 vCPUs (AMD EPYC, Intel Xeon).", "rev-vdW-DF2 single point on a slab in our DFT code, with a search for lower electronic states, 4 runs (105 to 109 atoms): 32 to 567 s each on 16 vCPUs (AMD EPYC, Intel Xeon).", "a search for a fragment's poses with the learned potential PET-MAD (109 atoms): 331 s on 16 vCPUs (Intel Xeon).", "r²SCAN+rVV10 single point on a slab in our DFT code, with a search for lower electronic states, 2 runs (105 to 109 atoms): 269 to 628 s each on 16 vCPUs (AMD EPYC, Intel Xeon).", "optB88-vdW single point on a slab in our DFT code, with a search for lower electronic states, 2 runs (105 to 109 atoms): 74 to 242 s each on 16 vCPUs (AMD EPYC, Intel Xeon).", "RPBE single point on a slab in our DFT code, with a search for lower electronic states, 2 runs (105 to 109 atoms): 52 to 79 s each on 16 vCPUs (AMD EPYC).", "rev-vdW-DF2 force constants of an adsorbate by finite differences in our DFT code (109 atoms): 455 s on 16 vCPUs (AMD EPYC)."]}